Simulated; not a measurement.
{"formula": "Mn4OF8", "space_group": "Cc", "property": "effective masses", "method": {"name": "r²SCAN+U without spin–orbit coupling or phonons, as the bare bands' conductivity masses, averaged over each edge's carriers at 300 K", "program": "The DFT code and BoltzTraP2 26.3.1"}, "notes": ["A carrier's mass is the harmonic mean over directions.", "The distance to the next band is the least at one k-point, among the states within 0.1 eV of the edge.", "The moments are held in their order, which a real crystal may have lost at 300 K. Another order, even of nearly the same energy, can halve or double a heavy mass.", "Values are capped at 50 mₑ. A heavier mass is only rough, and the interpolation's noise can make it far too light.", "These masses can depend strongly on the U, and with the same U two codes differed by a quarter in one of our tests. Real carriers in such a crystal may hop as small polarons, which are left out.", "The remaining notes are on the crystal's structure and ground state.", "In our tests on five chlorides and bromides, the gap in r²SCAN with a U was up to 1.5 eV too narrow. We have tested no fluoride, whose gap may be several eV too narrow.", "r²SCAN+U can choose the wrong magnetic order, or give one to a crystal that really has none."], "caution": "Some of these results are doubtful; see the notes after them.", "values": {"electron_mass_mₑ": 9.1, "electron_masses_by_direction_mₑ": {"along b": 3.3, "along [101]": 37, "at 21° from [10−1]": "over 50"}, "electron_density_of_states_mass_mₑ": 12, "effective_density_of_conduction_states_at_300_K_per_cm3": 1e+21, "distance_to_the_next_conduction_band_of_its_spin_eV": 0.0, "hole_mass_mₑ": 18, "hole_masses_by_direction_mₑ": {"along [101]": 8.9, "along b": 23, "at 22° from [10−1]": "over 50"}, "hole_density_of_states_mass_mₑ": 14, "effective_density_of_valence_states_at_300_K_per_cm3": 1.3e+21, "distance_to_the_next_valence_band_of_its_spin_eV": 0.0}, "structure": {"cell": {"a": 9.86, "b": 5.072, "c": 14.268, "beta": 94.32}, "sites": [["Mn", "4a", 0, 0.0162, 0], ["Mn", "4a", 0.0099, 0.0137, 0.3009], ["Mn", "4a", 0.1867, 0.421, 0.4186], ["Mn", "4a", 0.1858, 0.4699, 0.6548], ["O", "4a", 0.0002, 0.2313, 0.4055], ["F", "4a", 0.0325, 0.2244, 0.7041], ["F", "4a", 0.0362, 0.3132, 0.0762], ["F", "4a", 0.1604, 0.1597, 0.5504], ["F", "4a", 0.1402, 0.1927, 0.8832], ["F", "4a", 0.161, 0.2815, 0.2694], ["F", "4a", 0.3098, 0.4231, 0.0421], ["F", "4a", 0.3539, 0.3422, 0.7358], ["F", "4a", 0.3824, 0.287, 0.4053]], "relaxed_in": "r²SCAN+U (U = 1.7 eV on Mn)", "starting_structure": "a calculated one from the Materials Project"}, "ground_state": {"method": "r²SCAN+U", "program": "dft", "energy_above_hull_meV_per_atom": 82, "magnetic_order": "antiferromagnetic"}, "notes_on_the_results": {"notes": ["Electrons: 3.31 mₑ along b, 37.2 along [101] and 1300 at 21° from [10−1], with a harmonic mean of 9.11. Their density-of-states mass, with all bands and valleys, is 11.9 mₑ. At the edge's own wavevector, the next band of its spin lies 0.01 eV higher. Among the states within 0.1 eV of the edge, that vertical distance falls to zero.", "Holes: 8.89 mₑ along [101], 23.4 along b and 130 at 22° from [10−1], with a harmonic mean of 18.4. Their density-of-states mass, with all bands and valleys, is 14.0 mₑ. At the edge's own wavevector, the next band of its spin lies 0.04 eV lower. Among the states within 0.1 eV of the edge, that vertical distance falls to zero.", "The gap of these bands, 1.54 eV, is well under HSE06's, 2.83, but HSE06 can overstate the gaps of such compounds, so either may be the nearer.", "The magnetic cell is twice as large as the crystal's primitive cell. That folds the bands, so the next band can be the same one, brought from another wavevector.", "The interpolation failed our checks on a uniform k-mesh of 80 points, so these masses are from one of 192, with any finer points near the band edges.", "The remaining notes are on the crystal's structure and ground state.", "The crystal's relaxation moved far from the starting structure."], "on_the_method": {"known_error": "We have no test on magnets or on bands as narrow as its electrons' and holes', whose masses depend strongly on the functional and the U, and whose real carriers often hop as small polarons."}}, "run_times": {"this_property": ["r²SCAN+U single point with band energies, 19 runs (52 atoms, 60 k-points, spin-polarised): from 38 s (bands at 1 k-point) to 7.5 min (bands at 160 k-points) on 16 vCPUs (AMD EPYC), summing to 92 min.", "BoltzTraP2, band interpolation and Boltzmann transport, 2 runs (52 atoms, 20 bands): 6 s (197 irreducible k-points) and 11 s (955 irreducible k-points) on 4 vCPUs (AMD EPYC).", "Together these used 24 vCPU-hours."]}}